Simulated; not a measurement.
{"formula": "Y2Pt2In", "space_group": "P4/mbm", "property": "surface energy and work function", "of": {"face": "(1 0 0)", "terminations": ["In, with Pt at 1.01 Å beneath it as cut", "Pt, with Y at 0.31 Å beneath it as cut"]}, "method": {"name": "r²SCAN on a slab", "program": "dft", "known_error": "In our r²SCAN tests, work functions were 0.2 eV too low on average and up to 0.7 (37 faces of 16 crystals), and five elements' mean surface energies within 21% of measurement; compounds' are untested."}, "notes": ["The surface stress is rough: in our test on one face of a metal, it went from 0.8 to 1.9 N/m with the mesh and the thickness.", "The cut breaks 14.1 Y–In (3.41 Å), 14.1 Y–Pt (2.98 Å), 7.0 Pt–In (3.03 Å) and 3.5 Pt–Pt (2.85 Å) bonds per nm², for the two new faces together.", "The slab's two sides differ, so its energy and stress are their means, and any pair of numbers is in the order of the terminations.", "The slab is bare and stoichiometric. A learned potential (PET-OMat) chose its cut and starting positions, from which r²SCAN relaxed it, with its middle held. A reconstruction may have been missed, and no other thickness was tried.", "The values leave out spin–orbit coupling."], "caution": "The crystal's structure or ground state is in some doubt; see the notes after the results.", "structure": {"cell": {"a": 7.738, "c": 3.671}, "sites": [["Y", "4g", 0.1705, 0.6705, 0], ["Pt", "4h", 0.37, 0.87, 0.5], ["In", "2b", 0, 0, 0.5]], "relaxed_in": "r²SCAN", "starting_structure": "a calculated one from the Materials Cloud three-dimensional crystals database, as copied in the data set Massive Atomic Diversity", "slab": {"atoms": 20, "thickness_A": 15.5, "surface_cell": {"a": 3.67, "b": 7.74, "gamma": 90.0}}}, "values": {"mean_surface_energy_J_per_m2": 1.29, "work_function_eV": [4.12, 3.69], "mean_tensile_surface_stress_averaged_over_directions_N_per_m": 0.7, "outer_atoms_move_out_from_slab_middle_A": [{"In": -0.2}, {"Pt": -0.02}]}, "ground_state": {"method": "r²SCAN", "program": "dft", "energy_above_hull_meV_per_atom": 30, "magnetic_order": "none"}, "notes_on_the_results": {"notes": ["Another cut of this face gives 1.29 J/m².", "The remaining notes are on the crystal's structure and ground state.", "Learned potentials relaxed some other structures of this formula and put them higher, and DFT didn't calculate them, so one may still be lower."]}, "run_times": {"this_property": ["The learned potential PET-OMat, first guess at the structure, which DFT may not use (10 atoms): 7 s on 4 vCPUs (Intel Xeon).", "The learned potential PET-OMat, screening and relaxations of candidate slabs, 3 runs (at most 112 atoms): from 43 s (1 face) to 2.5 min (10 faces) on 16 vCPUs (AMD EPYC), summing to 4.1 min.", "r²SCAN relaxation in a fixed cell, 5 runs (cell with vacuum): from 43 s (20 atoms, 50 k-points, 5 steps) to 91 s (40 atoms, 20 k-points, 6 steps) on 16 vCPUs (AMD EPYC), summing to 5.7 min.", "r²SCAN single point, 9 runs: from 14 s (10 atoms, 945 k-points) to 60 s (40 atoms, 42 k-points, cell with vacuum) on 16 vCPUs (AMD EPYC), summing to 5.5 min.", "Together these used 4.1 vCPU-hours.", "These runs were for 5 cuts of its faces together."]}}